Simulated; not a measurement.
{"formula": "Rb2Pd2US4", "space_group": "C2/m", "property": "electric field gradients and quadrupole couplings", "method": {"name": "r²SCAN", "program": "dft", "known_error": "In our tests on 74 crystals, none a known magnet or with a U, 83 quadrupole couplings lay typically 10% from the measured ones, but small ones can be far off, and in four salts with nearly degenerate d orbitals Fe's Mössbauer splittings were mostly 1.6 to 3 times too large."}, "notes": ["The gradients are for atoms at rest. Vzz is the tensor's principal value of largest size. A coupling is the size of eQVzz/h, for the isotope's tabulated quadrupole moment Q (Stone, IAEA, INDC(NDS)-0833, 2021). A site's number counts its element's sites in the structure's order.", "Spin–orbit coupling is left out, which can move the gradients at and beside U. In our tests it moved some heavy elements' by next to nothing, and Bi's in Bi₂Se₃ by over half.", "The gradients are those of the magnetic state, whose order, uneven filling of the orbitals or slight distortion can give a site a gradient or an asymmetry that the structure's symmetry forbids. Where it makes a site's atoms differ, the largest is given. An NQR line leaves out the hyperfine field of that order, which would split it.", "The remaining notes are on the crystal's structure and ground state.", "A partly filled 5f shell has several states in r²SCAN, and a calculation can end in one that is up to 0.1 eV per atom above the lowest, with another gap and another ranking of the magnetic orders. In our tests, r²SCAN's volumes for metals with moments on uranium ran from 4% too small to 7% too large.", "DFT can miss strong correlation in the 5f bands of uranium, so the real states at the Fermi level may be quite different.", "r²SCAN can give a metal moments that are too large, or that the real one lacks, and can choose the wrong order."], "caution": "Some of these results are doubtful; see the notes after them.", "structure": {"cell": {"a": 14.662, "b": 4.013, "c": 7.833, "beta": 109.26}, "sites": [["Rb", "4i", 0.1355, 0, 0.5692], ["Pd", "4i", 0.3127, 0, -0.0102], ["U", "2a", 0, 0, 0], ["S", "4i", 0.188, 0, 0.1755], ["S", "4i", 0.4836, 0, 0.2216]], "relaxed_in": "r²SCAN", "starting_structure": "a calculated one from the Alexandria database"}, "values": {"sites": {"Rb": {"Vzz_1e21_V_per_m2": -4.92, "asymmetry": 0.06, "Vzz_axis": "at 56° to its shortest bond (to S)", "isotope": "87Rb", "quadrupole_coupling_size_MHz": 15.9, "highest_NQR_line_MHz": 7.95}, "Pd": {"Vzz_1e21_V_per_m2": null}, "U": {"Vzz_1e21_V_per_m2": null}, "S1": {"Vzz_1e21_V_per_m2": -7.36, "asymmetry": 0.93, "isotope": "33S", "quadrupole_coupling_size_MHz": 12.4, "highest_NQR_line_MHz": 7.01}, "S2": {"Vzz_1e21_V_per_m2": 2.74, "asymmetry": 0.25, "isotope": "33S", "quadrupole_coupling_size_MHz": 4.6, "highest_NQR_line_MHz": 2.32}}}, "ground_state": {"method": "r²SCAN", "program": "dft", "energy_above_hull_meV_per_atom": 40, "magnetic_order": "antiferromagnetic"}, "notes_on_the_results": {"notes": ["In 10²¹ V/m², Vzz comes out as +7.57 (asymmetry 0.17) at Pd. That isn't given as a value, since it's what is left of large parts that cancel, on which our codes have disagreed.", "In 10²¹ V/m², Vzz comes out as +22.2 (asymmetry 0.73) at U. That isn't given as a value, since the f shell may be partly filled, and this calculation can't be relied on for which of its orbitals are filled.", "At S1 and S2, a coarser mesh of k-points may change the gradient by up to a quarter, or by 0.04 × 10²¹ V/m² where it is small.", "Where the asymmetry is near 1, Vzz's sign and axis say little.", "The remaining notes are on the crystal's structure and ground state.", "The ground state's moments on uranium are the spins alone, without the orbital moments that spin–orbit coupling brings. The real moments on uranium, and their order, may be quite different, and in many such metals they vanish.", "Spin–orbit coupling takes the ground state's density of states at the Fermi level from 0.22 to 0.33 per eV per atom."]}, "run_times": {"this_property": ["r²SCAN single point with electric field gradients, with its SCF unconverged (18 atoms, 504 k-points, spin-polarised): 23 min on 16 vCPUs (Intel Xeon).", "r²SCAN single point with electric field gradients (18 atoms, 504 k-points, spin-polarised): 18 min on 32 vCPUs (Intel Xeon).", "r²SCAN single point with electric field gradients (18 atoms, 216 k-points, spin-polarised): 11 min on 16 vCPUs (Intel Xeon).", "Together these used 18 vCPU-hours."]}}